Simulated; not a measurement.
{"formula": "CaY2GaN", "space_group": "P4/mmm", "property": "orbital make-up of the electronic states", "method": {"name": "r²SCAN, with Löwdin's projections of the states", "program": "our DFT code", "known_error": "In our tests on 61 crystals, our DFT code and VASP agreed within 0.05 eV on a centre and 1 point on a share nine times in ten, but another choice of orbitals often changes a share by 10 to 60% of itself, and typically moves a centre by 0.1 eV, or by 0.3 for an early metal's d and 0.7 for a metal's p."}, "notes": ["Our DFT code projects the states on free atoms' orbitals, made orthogonal by Löwdin's method, and our own script averages over energy, so counts and shares are approximate.", "A shell's centre is the mean energy of the middle 80% of its filled states, over all its element's atoms, and its marks are the means around their 10% and 90% points. Its count includes its share of the bonds, so a formally empty shell has one too.", "What a shell has below the lowest energy that is counted, as in the 2s bands of N, O and F, is left out, so its count can be short.", "Energies are from the Fermi level, and states are counted down to −12 eV, or −17 for Ga 4s. A shell may have gaps between its marks, so its centre is a mean and needn't be a level. Weight in a distant band can pull a mark far out, and the centre too.", "Densities of states are of both spins, and are converged to about 5%, except beside narrow peaks and in dips. Those at the Fermi level are averaged over about 0.1 eV, so beside a steep edge they take in its tail.", "The rest of the states lies in shells that aren't named, such as most elements' outer s, or in no orbital, as between the atoms. Most metals' empty p shells aren't projected on, so their neighbours' counts and shares take in part of that weight.", "The empty d shell of Ca is projected on for the shares, and not for the counts.", "The d shells of Ca and Y are wide enough to take in part of the neighbours' states, so their weight in the filled states and at the Fermi level can be too high."], "caution": "The crystal's structure or ground state is in some doubt; see the notes after the results.", "structure": {"cell": {"a": 4.767, "c": 4.74}, "sites": [["Ca", "1a", 0, 0, 0], ["Y", "2e", 0, 0.5, 0.5], ["Ga", "1c", 0.5, 0.5, 0], ["N", "1b", 0, 0, 0.5]], "relaxed_in": "r²SCAN", "starting_structure": "a calculated one from the Alexandria database"}, "values": {"filled_shells": {"Y 4d": {"electrons_per_atom": 1.8, "centre_eV": -2.04, "lower_mark_eV": -4.9, "upper_mark_eV": -0.5}, "Ga 4s": {"electrons_per_atom": 1.3, "centre_eV": -5.75, "lower_mark_eV": -6.2, "upper_mark_eV": -4.4}, "Ga 4p": {"electrons_per_atom": 2.9, "centre_eV": -1.09, "lower_mark_eV": -2.3, "upper_mark_eV": -0.5}, "N 2p": {"electrons_per_atom": 4.4, "centre_eV": -3.31, "lower_mark_eV": -4.3, "upper_mark_eV": -2.3}}, "states_at_the_fermi_level_per_eV_per_atom": 0.075, "mean_states_per_eV_per_atom_in_ranges_from_the_fermi_level": {"−1.5 to 0 eV": 0.59, "−0.3 to 0 eV": 0.17, "0 to 0.3 eV": 0.14, "0 to 1.5 eV": 0.35}, "shares_at_the_fermi_level_percent": {"Y 4d": 68, "Ca 3d": 14, "Ga 4p": 13, "N 2p": 1, "the rest": 3}, "states_at_the_fermi_level_per_eV_per_atom_of_its_element": {"Ca 3d": 0.054, "Y 4d": 0.13, "Ga 4s": 0.002, "Ga 4p": 0.05, "N 2p": 0.004}}, "ground_state": {"method": "r²SCAN", "program": "our DFT code", "energy_above_hull_meV_per_atom": 42, "magnetic_order": "none"}, "notes_on_the_results": {"notes": ["Within 1.5 eV of the Fermi level the density of states, per eV and atom and averaged over about 0.1 eV, is highest (1.22) at −0.65 eV. It stays above half of that from −1.08 to −0.43 eV. Within 1.5 eV of the Fermi level it is lowest (0.067) at −0.05 eV.", "The remaining notes are on the crystal's structure and ground state.", "The ground state's bands, in r²SCAN, touch or overlap only slightly, and that functional can close a real gap."]}, "run_times": {"this_property": ["Our DFT code, r²SCAN single point with density of states, 2 runs (5 atoms, 8×8×8 k-mesh, 14×14×14 k-mesh for the density of states): 25 to 26 s each on 4 vCPUs (AMD EPYC).", "Of these, the runs added for the analysis of the shells (methods run: r²SCAN) used 1.7 vCPU-minutes.", "Of these, the runs added for the analysis of the Fermi level (methods run: r²SCAN) used 1.7 vCPU-minutes.", "A calculation may also rest on runs that weren't added for it."]}}